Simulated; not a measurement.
{"material": "amorphous Al₆₆Ta₂₅Ti₉ oxide", "family": "amorphous high-κ oxides", "design": {"base": "Al", "second": "Ti", "second_percent": 9, "third": "Ta", "third_percent": 25, "fourth": null, "fourth_percent": 0, "nitrogen": 0}, "nominal_atomic_percent": {"Al": 23.61, "O": 64.22, "Ta": 8.94, "Ti": 3.22}, "method": "One cell of this glass, which learned potentials quenched from the melt and DFT then relaxed. One cell's values scatter about the glass's. Springs kept the hot anions from pairing. So fast a quench leaves more disorder than a real glass has, and the composition may really crystallise or unmix. VASP then calculated the cells in r²SCAN+rVV10 at one k-point, without spin. A cell counts as relaxed if no force is over 0.15 eV/Å. A learned potential proposes how the ions follow a strain or a field, and directions in which it slides are pinned. That can leave one cell's modulus a fifth too high. The moduli are Voigt's averages, an upper bound. Neighbours are counted within 1.32 times the cation's usual distance to its three nearest anions, and their means are over the cations. The mean bond length averages each kind of bond's median. The formation energy is from the elements' crystals and molecules, whose runs had their own cutoff and k-meshes, with no correction. The electrons' responses are plain r²SCAN's. The spectrum is of independent electrons on a finer mesh, with the empty bands raised by HSE06's shift. Tauc's line is fitted where α is 30,000 to 200,000 per cm, and no gap is given where it ends well below the cells' lowest transitions. The index is at 633 nm, from ε∞ in a finite field, with that spectrum's dispersion.", "check_against_measurements": {"summary": "Against measurements on dense films and bulk glasses of oxides and oxynitrides, this method's mean error, and its root-mean-square error in a change, were: density 1% low and 5% (45 cases); Young's modulus 18% low and 21% (29 cases); index 1% high and 3% (34 cases); dielectric constant κ 3% low and 37% (76 cases); Tauc gap 13% low and 23% (31 cases, and 1 with no value). Over amorphous materials of all sorts, they were 1% high and 2% for 50 bond lengths, and 1% high and 13% for 53 coordination numbers. No formation energy or thermal conductivity was compared.", "properties": {"density": {"bar": "met", "least_change_taken_as_resolved": "12%"}, "Young's modulus": {"bar": "missed, with an error in a change of 21% (23% among films), against a bar of 11% and 64% for predicting no change", "least_change_taken_as_resolved": "26%"}, "refractive index": {"bar": "missed, with an error in a change of 4.1% among films, against a bar of 3.5% and 19% for predicting no change", "least_change_taken_as_resolved": "7%"}, "dielectric constant κ": {"bar": "missed, with an error in a change of 37% (45% among films), against a bar of 15% and 90% for predicting no change", "least_change_taken_as_resolved": "57%"}, "Tauc gap": {"bar": "missed, with an error in a change of 23%, against a bar of 9% and 39% for predicting no change", "least_change_taken_as_resolved": "26%"}, "mean bond length": {"bar": "missed, with an error in a change of 2.7% among films, against a bar of 2% and 22% for predicting no change", "least_change_taken_as_resolved": "4%"}, "mean coordination number": {"bar": "missed, with an error in a change of 13% (15% among films), against a bar of 10% and 69% for predicting no change", "least_change_taken_as_resolved": "17%"}}}, "atoms_in_the_cell": {"Al": 23, "O": 63, "Ta": 9, "Ti": 3}, "density_g_per_cm3": 5.032, "youngs_modulus_gpa": 152.619, "mean_coordination": 5.057, "mean_bond_length_angstrom": 1.875, "formation_energy_ev_per_atom": -3.158, "static_dielectric_constant": 13.199, "refractive_index": 1.908, "tauc_gap_ev": 4.262, "bulk_modulus_gpa": 118.45, "shear_modulus_gpa": 59.373, "electronic_dielectric_constant": 3.531, "hse06_gap_between_levels_at_gamma_ev": 4.547, "failures": [], "structure_from_the_learned_potential": {"cubic_cell_side_angstrom": 10.397, "positions_angstrom": {"Al": [[4.859, 1.107, 2.897], [7.099, 7.176, 9.765], [9.735, 7.841, 8.207], [9.331, 1.802, 1.356], [1.358, 4.512, 4.307], [9.159, 5.447, 6.14], [5.109, 3.09, 7.846], [3.181, 1.347, 8.619], [3.605, 10.097, 5.161], [1.988, 2.533, 2.096], [4.937, 7.399, 1.872], [0.811, 1.464, 4.861], [1.7, 6.333, 6.89], [9.907, 9.52, 3.116], [8.848, 10.19, 6.204], [4.249, 6.13, 8.736], [4.029, 3.183, 10.333], [7.334, 7.684, 4.422], [2.119, 3.584, 7.023], [2.817, 5.671, 1.627], [2.227, 10.137, 2.355], [2.349, 7.477, 3.574], [9.571, 2.409, 7.047]], "O": [[6.173, 10.004, 8.152], [9.008, 0.082, 1.81], [3.319, 7.255, 9.707], [8.408, 1.08, 7.744], [9.471, 1.331, 5.514], [1.649, 4.805, 8.234], [1.902, 5.688, 3.171], [7.273, 10.351, 0.02], [8.295, 6.226, 4.813], [7.228, 5.413, 9.746], [6.091, 6.915, 5.741], [7.991, 7.818, 8.352], [10.19, 2.922, 8.804], [8.946, 2.777, 2.773], [4.461, 1.096, 4.608], [4.399, 4.414, 9.081], [3.427, 2.47, 7.263], [5.963, 2.422, 3.23], [1.632, 7.979, 7.672], [0.807, 0.461, 3.191], [2.289, 4.846, 5.762], [5.662, 7.152, 8.49], [5.862, 10.249, 2.276], [6.179, 7.771, 3.042], [3.162, 7.475, 1.925], [0.864, 2.556, 6.423], [4.687, 5.677, 1.462], [7.469, 9.051, 5.822], [1.999, 9.62, 0.723], [4.674, 4.359, 4.121], [1.412, 5.689, 0.553], [10.093, 4.517, 4.902], [7.411, 3.611, 4.92], [8.271, 2.376, 0.003], [9.631, 5.536, 2.404], [5.981, 1.836, 6.677], [1.55, 7.434, 5.253], [4.523, 9.086, 6.266], [2.456, 2.557, 9.71], [3.234, 1.216, 2.117], [8.318, 8.694, 3.254], [10.182, 6.482, 7.088], [8.737, 4.109, 7.27], [3.884, 6.899, 4.28], [2.956, 9.265, 3.697], [3.102, 3.817, 1.489], [0.554, 2.584, 1.056], [8.445, 7.549, 0.712], [5.258, 4.208, 6.484], [0.254, 7.896, 9.767], [5.491, 3.008, 0.87], [5.998, 8.042, 0.558], [2.68, 10.126, 8.574], [1.942, 0.169, 5.725], [9.714, 5.056, 10.129], [7.121, 4.966, 2.434], [4.832, 1.697, 9.214], [10.012, 9.338, 4.93], [0.481, 8.078, 2.402], [3.588, 6.351, 7.105], [1.556, 2.831, 3.806], [6.723, 3.092, 8.66], [9.976, 9.38, 7.351]], "Ta": [[6.071, 8.484, 7.122], [6.933, 1.121, 9.025], [7.259, 9.202, 1.669], [10.177, 6.748, 1.138], [8.559, 4.357, 3.592], [8.317, 4.009, 9.262], [5.5, 4.129, 2.336], [2.095, 8.623, 9.544], [4.568, 5.802, 5.524]], "Ti": [[0.998, 8.99, 6.104], [5.764, 2.767, 5.21], [0.905, 3.916, 9.814]]}}, "structure_relaxed_by_dft": {"cubic_cell_side_angstrom": 10.392, "positions_angstrom": {"Al": [[4.86, 1.096, 2.911], [7.098, 7.169, 9.762], [9.735, 7.833, 8.205], [9.341, 1.803, 1.354], [1.351, 4.515, 4.302], [9.139, 5.448, 6.137], [5.111, 3.096, 7.844], [3.171, 1.355, 8.601], [3.594, 10.087, 5.167], [1.993, 2.53, 2.103], [4.932, 7.401, 1.871], [0.81, 1.464, 4.86], [1.698, 6.326, 6.89], [9.909, 9.517, 3.113], [8.847, 10.192, 6.202], [4.246, 6.126, 8.737], [4.032, 3.173, 10.327], [7.332, 7.687, 4.423], [2.12, 3.585, 7.01], [2.826, 5.667, 1.626], [2.223, 10.132, 2.349], [2.333, 7.473, 3.567], [9.568, 2.411, 7.047]], "O": [[6.172, 9.995, 8.149], [9.017, 0.077, 1.8], [3.318, 7.256, 9.701], [8.413, 1.074, 7.739], [9.461, 1.34, 5.507], [1.646, 4.807, 8.218], [1.893, 5.683, 3.157], [7.268, 10.338, 0.021], [8.296, 6.231, 4.804], [7.215, 5.407, 9.761], [6.091, 6.911, 5.732], [7.992, 7.808, 8.352], [10.183, 2.932, 8.798], [8.944, 2.773, 2.769], [4.459, 1.086, 4.621], [4.397, 4.411, 9.081], [3.432, 2.481, 7.249], [5.953, 2.423, 3.233], [1.629, 7.971, 7.67], [0.808, 0.464, 3.188], [2.291, 4.848, 5.753], [5.663, 7.138, 8.49], [5.867, 10.246, 2.282], [6.175, 7.772, 3.043], [3.154, 7.474, 1.919], [0.865, 2.556, 6.424], [4.683, 5.682, 1.454], [7.468, 9.052, 5.818], [1.981, 9.629, 0.714], [4.654, 4.347, 4.121], [1.43, 5.658, 0.54], [10.086, 4.524, 4.903], [7.407, 3.616, 4.931], [8.28, 2.38, 0.008], [9.632, 5.522, 2.396], [5.99, 1.844, 6.682], [1.549, 7.428, 5.258], [4.506, 9.07, 6.268], [2.451, 2.567, 9.698], [3.238, 1.214, 2.127], [8.323, 8.691, 3.259], [10.177, 6.473, 7.088], [8.72, 4.11, 7.266], [3.871, 6.895, 4.272], [2.948, 9.26, 3.696], [3.127, 3.806, 1.506], [0.563, 2.596, 1.061], [8.45, 7.538, 0.715], [5.264, 4.217, 6.488], [0.259, 7.883, 9.767], [5.498, 2.988, 0.863], [6.0, 8.03, 0.558], [2.667, 10.132, 8.542], [1.933, 0.175, 5.72], [9.717, 5.075, 10.109], [7.095, 4.98, 2.459], [4.818, 1.698, 9.201], [10.013, 9.346, 4.93], [0.492, 8.065, 2.419], [3.58, 6.347, 7.107], [1.559, 2.833, 3.81], [6.718, 3.083, 8.668], [9.974, 9.373, 7.35]], "Ta": [[6.067, 8.468, 7.112], [6.934, 1.118, 9.016], [7.266, 9.196, 1.671], [10.18, 6.736, 1.131], [8.547, 4.357, 3.585], [8.313, 4.011, 9.259], [5.477, 4.118, 2.328], [2.097, 8.63, 9.53], [4.555, 5.794, 5.519]], "Ti": [[0.994, 8.982, 6.098], [5.768, 2.77, 5.21], [0.913, 3.937, 9.803]]}}, "run_times": ["melt and quench on the learned potential PET-MAD-S 1.6 (with VASP's single points, to correct its pressure), 6 runs (98 to 100 atoms): 6,281 to 8,844 s each on 4 vCPUs (AMD EPYC).", "r²SCAN+rVV10 relaxation in VASP, 6 runs (98 to 100 atoms): 314 to 5,880 s each on 16 vCPUs (AMD EPYC).", "r²SCAN response to a field in VASP, 4 runs (98 to 100 atoms): 1,144 to 1,499 s each on 16 vCPUs (AMD EPYC, Intel Xeon).", "r²SCAN+rVV10 force constants in VASP, 4 runs (98 to 100 atoms): 557 to 1,176 s each on 16 vCPUs (AMD EPYC, Intel Xeon).", "r²SCAN+rVV10 elastic constants in VASP, 6 runs (98 to 100 atoms): 742 to 1,636 s each on 16 vCPUs (AMD EPYC, Intel Xeon).", "HSE06 levels in VASP, 4 runs (98 to 100 atoms): 195 to 298 s each on 16 vCPUs (AMD EPYC).", "r²SCAN optical spectrum in VASP, 4 runs (98 to 100 atoms): 579 to 932 s each on 16 vCPUs (AMD EPYC, Intel Xeon)."]}